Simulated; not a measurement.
{"guest": "Ru", "face": "CoSi₂(111)", "about": "Ru in place of Si, from the face inwards. That bears on whether it gathers at the face of a growing film of CoSi2, or is buried in it. The face was cut from the crystal with a = 5.35 Å, with Si outermost. ", "method": "Plane-wave PAW DFT in VASP 6.6.1, with its usual datasets at 450 eV. rev-vdW-DF2 made the structures, from the proposals of the learned potential PET-MAD. RPBE, BEEF-vdW and r²SCAN+rVV10 are single points on those, with all lengths scaled to each one's own lattice. The face is an ideal one, in a small cell with no other defect, and energies are electronic unless they say otherwise. The slab is Co16Si32, 10.7 Å thick with its lowest 12 atoms held, in a cell of 0.50 nm² by 24.3 Å. Its k-mesh is 3×3 for structures and 5×5 for energies, which are extrapolated from a Gaussian smearing of 0.2 eV, and have a dipole correction. The slab's runs have no spin, and each state was tested for a magnet from one start in rev-vdW-DF2. Against rev-vdW-DF2's, lengths are +0.7% in RPBE, +0.2% in BEEF-vdW, -0.7% in r²SCAN+rVV10. The guest is counted from solid Ru, and the atom that it replaces from solid Si, which needn't be in equilibrium with this compound.", "search": "One Si atom was replaced in each of 4 of its planes. At each site, PET-MAD relaxed 32 starts up to 1.5 Å off the site, and DFT the lowest one or two that stayed within 2.4 Å of it and left the other atoms on theirs. Any structure in which whole planes of the film had slid was set aside, even if lower, since these values are for the unfaulted film. The guest may be lower between the atoms, on top of the face, or where a neighbour has filled the site, none of which is sought here, and nor is any barrier.", "known_errors": ["Our check against measurements, mostly quoted ones, had only lone atoms in pure metals, with no halogen and only two on a lattice site. It added the interstitials' zero-point energies. For the deepest H's energy against the enthalpy of solution in the bulk, in 14 cases (H), rev-vdW-DF2 was off by a mean 0.11 eV (24% of their mean size), and by 21% in the changes between them, which met our mark. The first figure is 42% in RPBE, 52% in BEEF-vdW and 23% in r²SCAN+rVV10. For the face's state against the deepest, beside the enthalpy of segregation, in 15 cases (C, S, Si and H), rev-vdW-DF2 was off by a mean 0.29 eV (23% of their mean size), and by 56% in the changes between them, which missed our mark. The first figure is 25% in RPBE, 25% in BEEF-vdW and 30% in r²SCAN+rVV10. Those on a lattice site were off by 0.70 eV (50%) and 0.75 eV (79%), against measurements that we had marked beforehand as weak.", "In random samples, the differences between a case's states and tops moved by a mean 0.01 eV (1% of their mean size) and at most 0.10 eV, in 174 cases, with two more k-points each way in rev-vdW-DF2. Lone atoms' formation energies then moved by a mean 0.01 eV (1% of their mean size) and at most 0.14 eV, in 171 cases. The Bader charges' grid wasn't tested.", "Our DFT code, a second code with its own datasets, differed on the energies between states and tops by a mean 0.02 eV (1% of their mean size) and at most 0.14 eV, in 122 cases, and in r²SCAN+rVV10 by a mean 0.02 eV (1% of their mean size) and at most 0.15 eV, in 122 cases. It didn't repeat the formation energies.", "On lattice sites, a larger slab moved those differences in rev-vdW-DF2 by a mean 0.11 eV (13% of their mean size) and at most 0.53 eV, in 18 cases, and the formation energies by a mean 0.09 eV (5% of their mean size) and at most 0.59 eV, in 20 cases.", "Between the atoms, a larger slab moved those differences in rev-vdW-DF2 by a mean 0.08 eV (4% of their mean size) and at most 0.37 eV, in 9 cases, and the formation energies by a mean 0.05 eV (4% of their mean size) and at most 0.20 eV, in 9 cases.", "With three times the starts, on the same potential, 1 of 119 states and 1 of 15 tops were new or over 0.05 eV lower."], "sites": [{"site_under_the_outermost_atoms_Å": 0.0, "the_guest_lies": "beside or over the vacancy, rather than in it", "formation_energy_eV": {"rev-vdW-DF2": 0.39, "RPBE": 0.02, "BEEF-vdW": 0.01, "r²SCAN+rVV10": 0.34, "range": "0.38 eV, 200% of their mean size", "signs": "too near zero to tell"}, "energy_over_that_at_6.1_Å_eV": {"rev-vdW-DF2": 0.0, "RPBE": -0.29, "BEEF-vdW": -0.36, "r²SCAN+rVV10": -0.09, "range": "0.36 eV, 195% of their mean size", "signs": "too near zero to tell"}, "in_rev-vdW-DF2": {"move_off_the_site_Å": 2.18, "height_over_the_clean_face's_outermost_atoms_Å": -2.18, "nearest_neighbours_Å": {"Si": [2.44, 2.44, 2.44, 2.44, 2.45, 2.45, 2.45], "Co": [2.64, 2.64, 2.64, 2.68, 2.68, 2.68]}, "bader_charge_e": -0.73, "largest_move_of_a_film_atom_Å": 0.31, "it_and_its_neighbours_Å": "Ru 0.00 0.00 -2.18; Si -1.98 -1.14 -1.33; Si 0.00 2.29 -1.33; Si 1.98 -1.14 -1.33; Si 0.00 0.00 -4.62; Si 1.98 1.14 -3.06; Si -1.98 1.14 -3.05; Si 0.00 -2.28 -3.06; Co -1.91 1.10 -0.73; Co 0.00 -2.21 -0.73; Co 1.91 1.10 -0.73; Co 0.00 2.19 -3.71; Co 1.90 -1.10 -3.71; Co -1.90 -1.10 -3.71"}}, {"site_under_the_outermost_atoms_Å": 1.5, "the_guest_lies": "in the site", "formation_energy_eV": {"rev-vdW-DF2": 0.72, "RPBE": 0.62, "BEEF-vdW": 0.69, "r²SCAN+rVV10": 0.74, "range": "0.12 eV, 17% of their mean size", "signs": "agree"}, "energy_over_that_at_6.1_Å_eV": {"rev-vdW-DF2": 0.34, "RPBE": 0.3, "BEEF-vdW": 0.32, "r²SCAN+rVV10": 0.31, "range": "0.04 eV, 13% of their mean size", "signs": "agree"}, "in_rev-vdW-DF2": {"move_off_the_site_Å": 0.08, "height_over_the_clean_face's_outermost_atoms_Å": -1.38, "nearest_neighbours_Å": {"Co": [2.32, 2.32, 2.32, 2.36], "Si": [2.58, 2.58, 2.58, 2.7, 2.7, 2.7]}, "bader_charge_e": -0.18, "largest_move_of_a_film_atom_Å": 0.05, "it_and_its_neighbours_Å": "Ru 0.00 0.00 -1.38; Co 1.91 -1.10 -0.67; Co -1.91 -1.10 -0.67; Co 0.00 2.21 -0.67; Co 0.00 0.00 -3.73; Si -1.90 1.10 -0.03; Si 1.90 1.10 -0.03; Si 0.00 -2.20 -0.03; Si -1.89 -1.09 -2.98; Si 0.00 2.18 -2.98; Si 1.89 -1.09 -2.98"}}, {"site_under_the_outermost_atoms_Å": 4.5, "the_guest_lies": "in the site", "formation_energy_eV": {"rev-vdW-DF2": 0.37, "RPBE": 0.3, "BEEF-vdW": 0.36, "r²SCAN+rVV10": 0.42, "range": "0.12 eV, 33% of their mean size", "signs": "agree"}, "energy_over_that_at_6.1_Å_eV": {"rev-vdW-DF2": -0.01, "RPBE": -0.02, "BEEF-vdW": -0.01, "r²SCAN+rVV10": -0.01, "range": "0.01 eV, of values near zero", "signs": "too near zero to tell"}, "in_rev-vdW-DF2": {"move_off_the_site_Å": 0.02, "height_over_the_clean_face's_outermost_atoms_Å": -4.52, "nearest_neighbours_Å": {"Co": [2.32, 2.32, 2.32, 2.34], "Si": [2.67, 2.67, 2.67, 2.69, 2.69, 2.69]}, "bader_charge_e": -0.12, "largest_move_of_a_film_atom_Å": 0.06, "it_and_its_neighbours_Å": "Ru 0.00 0.00 -4.52; Co 0.00 2.19 -3.73; Co -1.89 -1.09 -3.73; Co 1.89 -1.09 -3.73; Co 0.00 0.00 -6.86; Si 0.00 2.18 -6.07; Si -1.88 -1.09 -6.07; Si 1.89 -1.09 -6.07; Si 1.89 1.09 -2.95; Si -1.89 1.09 -2.95; Si 0.00 -2.18 -2.95"}}, {"site_under_the_outermost_atoms_Å": 6.1, "the_guest_lies": "in the site", "formation_energy_eV": {"rev-vdW-DF2": 0.38, "RPBE": 0.32, "BEEF-vdW": 0.37, "r²SCAN+rVV10": 0.43, "range": "0.11 eV, 29% of their mean size", "signs": "agree"}, "in_rev-vdW-DF2": {"move_off_the_site_Å": 0.03, "height_over_the_clean_face's_outermost_atoms_Å": -6.07, "nearest_neighbours_Å": {"Co": [2.32, 2.32, 2.32, 2.34], "Si": [2.67, 2.67, 2.67, 2.7, 2.7, 2.7]}, "bader_charge_e": -0.12, "largest_move_of_a_film_atom_Å": 0.08, "it_and_its_neighbours_Å": "Ru 0.00 0.00 -6.07; Co 1.89 1.09 -6.85; Co 0.00 -2.18 -6.85; Co -1.89 1.09 -6.85; Co 0.00 0.00 -3.73; Si 1.88 1.09 -4.51; Si 0.00 -2.18 -4.51; Si -1.89 1.09 -4.51; Si 0.00 2.19 -7.65; Si 1.89 -1.09 -7.65; Si -1.89 -1.09 -7.65"}}], "run_times": ["rev-vdW-DF2 single points on a crystal at several volumes in VASP, 3 runs (2 to 3 atoms): 370 to 395 s each on 16 vCPUs (AMD EPYC).", "RPBE single points on a crystal at several volumes in VASP, 3 runs (2 to 3 atoms): 23 to 45 s each on 16 vCPUs (AMD EPYC).", "BEEF-vdW single points on a crystal at several volumes in VASP, 3 runs (2 to 3 atoms): 384 to 445 s each on 16 vCPUs (AMD EPYC).", "r²SCAN+rVV10 single points on a crystal at several volumes in VASP, 3 runs (2 to 3 atoms): 132 to 367 s each on 16 vCPUs (AMD EPYC).", "a search with the learned potential PET-MAD, 5 runs (48 atoms): 40 to 89 s each on 16 vCPUs (AMD EPYC, Intel Xeon).", "rev-vdW-DF2 relaxation of a slab in VASP, with the learned potential PET-MAD choosing the steps, 7 runs (48 atoms): 212 to 525 s each on 16 vCPUs (AMD EPYC, Intel Xeon).", "rev-vdW-DF2 single point on a slab in VASP, with Bader's charges by critic2, 5 runs (48 atoms): 321 to 617 s each on 16 vCPUs (AMD EPYC, Intel Xeon).", "RPBE, BEEF-vdW and r²SCAN+rVV10 single points on a slab in VASP, 5 runs (48 atoms): 975 to 1,876 s each on 16 vCPUs (AMD EPYC).", "rev-vdW-DF2 test for spin in VASP, 5 runs (48 atoms): 493 to 776 s each on 16 vCPUs (AMD EPYC, Intel Xeon)."]}